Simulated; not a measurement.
{"formula": "SrLaCuGaO5", "space_group": "Cc", "property": "altermagnetism and spin splitting", "method": {"name": "r²SCAN+U (U = 3 eV on Cu)", "program": "dft", "known_error": "Its classing of a given order agreed with a second analysis for all 137 antiferromagnets in our tests, and r²SCAN overstated the largest splitting by 40% in the one metal that we set against photoemission (Yang et al., arXiv:2405.12575)."}, "notes": ["These values belong to the calculated collinear order, which may well not be the real one, and another order would have others.", "The remaining notes are on the crystal's structure and ground state.", "In our tests on ten oxides and oxychlorides of divalent Cu, the gap in r²SCAN with a U missed measured ones by 0.4 eV on average, and was from 1.0 too narrow to 0.4 too wide.", "r²SCAN+U can choose the wrong magnetic order, or give one to a crystal that really has none."], "structure": {"cell": {"a": 17.327, "b": 5.557, "c": 5.352, "beta": 107.68}, "sites": [["Sr", "4a", 0, 0.2343, 0], ["La", "4a", 0.2144, 0.267, 0.2107], ["Cu", "4a", 0.1062, 0.2482, 0.6058], ["Ga", "4a", 0.3614, 0.1829, 0.822], ["O", "4a", 0.1111, 0.4947, 0.3562], ["O", "4a", 0.1222, 0.001, 0.8731], ["O", "4a", 0.2633, 0.318, 0.7993], ["O", "4a", 0.3544, 0.1266, 0.4642], ["O", "4a", 0.4621, 0.2948, 0.9829]], "relaxed_in": "r²SCAN+U (U = 3 eV on Cu)", "starting_structure": "a calculated one from the Materials Project"}, "values": {"is_altermagnet": true, "largest_spin_moment_within_a_sphere_μB": 0.6, "wave_type": "d", "mean_splitting_in_the_top_1_eV_of_filled_states_eV": 0.009, "mean_splitting_in_the_bottom_1_eV_of_empty_states_eV": 0.001, "largest_splitting_in_those_filled_states_eV": 0.087, "is_clearly_below_other_sorts_of_order": false, "best_other_order_less_best_altermagnet_meV_per_magnetic_atom": 0.1}, "ground_state": {"method": "r²SCAN+U", "program": "dft", "energy_above_hull_meV_per_atom": 3, "magnetic_order": "antiferromagnetic"}, "notes_on_the_results": {"notes": ["In the calculated order, spins are opposed in all of the Cu–Cu pairs at 3.84 Å and in all at 3.87 Å. The real crystal's pattern can be another.", "It is an altermagnet, of d-wave type. No translation or inversion takes one spin's atoms to the other's, but a glide reflection does. So the two spins' bands are split, with a sign that changes across two surfaces through Γ. Of the orders that were searched, the best that isn't an altermagnet lies within 0.5 meV per Cu of it, which is too close to rank. That compares the best order of each sort on the structure and k-points of the search's rougher runs, and so leaves out what each gains by relaxing. The two oppose about the same shares of the near pairs of spins, so a list of orders by those shares may show them as one. An order that alternates from cell to cell is no altermagnet. For each of the 5 distinct ways to double the cell, the one that is most like this order was also run, with no atom moved from this order's own relaxed structure. The lowest of those, which alternates across the (100) planes, lies within 0.5 meV per Cu of it, which is too close to rank. The energy that is given for the best other order counts the lowest of the doubled cells too.", "The splittings leave out spin–orbit coupling, and are between each band and the same band of the other spin at its k-point. A mean splitting is over a mesh of 1,009 k-points that is skewed to keep off the planes where symmetry allows no splitting. The largest splitting found in the top 1 eV of the filled states is 0.087 eV, between −1.00 and −0.91 eV from the valence top, at the zone-boundary point k = (0.5, 0.5, 0). Bands are paired in order of energy, which understates a splitting where they cross. Here k is in the reciprocal axes of the conventional cell."]}, "run_times": {"this_property": ["r²SCAN+U single point with band energies (18 atoms, 147 k-points, bands at 504 k-points, spin-polarised): 2.8 min on 16 vCPUs (AMD EPYC).", "r²SCAN+U single point, 6 runs (spin-polarised): from 18 s (18 atoms, 72 k-points) to 47 s (36 atoms, 36 k-points) on 16 vCPUs (AMD EPYC), summing to 3.1 min.", "Together these used 94 vCPU-minutes."]}}